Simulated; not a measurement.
{"formula": "LiHoSe2", "space_group": "R-3m", "property": "band gap", "method": {"name": "HSE06, without phonons or spin–orbit coupling", "program": "our DFT code", "known_error": "In our tests on six semiconductors with 4f electrons in the core, HSE06's gap was narrower than the measured one, mostly an edge of absorption, by 0.35 eV on average and by up to 0.6."}, "notes": ["HSE06's band edges were sought on its k-mesh, at points where the ground state's bands lie at or near their edges, and where its own levels pointed to a narrower gap. So a place that symmetry doesn't fix is usually taken from those bands, and is only rough.", "Real 4f levels can lie within the gap, and absorb light below it.", "Coordinates of k are in the reciprocal axes of the conventional cell.", "The remaining notes are on the crystal's structure and ground state.", "Ho is calculated as trivalent, with its 4f electrons held in the core, so their moment and levels are left out. Its PAW file is pslibrary's, regenerated with an added f projector that was set by agreement with VASP."], "caution": "The crystal's structure or ground state is in some doubt; see the notes after the results.", "structure": {"cell": {"a": 4.036, "c": 19.444}, "sites": [["Li", "3a", 0, 0, 0], ["Ho", "3b", 0, 0, 0.5], ["Se", "6c", 0, 0, 0.2501]], "relaxed_in": "r²SCAN", "starting_structure": "a calculated one from the Materials Project"}, "values": {"band_gap_eV": 2.38, "gap_type": "indirect", "valence_top_at": "near k = (0.04, 0.04, 0)", "conduction_bottom_at": "zone-boundary point k = (0, 0.5, 1)", "least_direct_gap_eV": 3.67, "least_direct_gap_at": "zone-boundary point k = (0, 0.5, 1)"}, "ground_state": {"method": "r²SCAN", "program": "our DFT code", "energy_above_hull_meV_per_atom": 0, "band_gap_eV": 1.99, "magnetic_order_without_4f_moments": "none"}, "notes_on_the_results": {"notes": ["The remaining notes are on the crystal's structure and ground state.", "Learned potentials relaxed some other structures of this formula and put them higher, and DFT didn't calculate them, so one may still be lower."]}, "run_times": {"this_property": ["Our DFT code, HSE06 single point with band energies (4 atoms, 108 k-points, bands at 4 k-points): 28 s on 16 vCPUs (AMD EPYC)."]}}